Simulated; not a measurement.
{"formula": "C15H16N2O3", "space_group": "P-1", "property": "orbital make-up of the electronic states", "method": {"name": "r²SCAN+rVV10, with Löwdin's projections of the states", "program": "our DFT code", "known_error": "In our tests on 61 crystals, our DFT code and VASP agreed within 0.05 eV on a centre and 1 point on a share nine times in ten, but another choice of orbitals often changes a share by 10 to 60% of itself, and typically moves a centre by 0.1 eV, or by 0.3 for an early metal's d and 0.7 for a metal's p."}, "notes": ["Our DFT code projects the states on free atoms' orbitals, made orthogonal by Löwdin's method, and our own script averages over energy, so counts and shares are approximate.", "A shell's centre is the mean energy of the middle 80% of its filled states, over all its element's atoms, and its marks are the means around their 10% and 90% points. Its count includes its share of the bonds, so a formally empty shell has one too.", "Energies are from the valence-band top, and states are counted down to −12 eV. A shell may have gaps between its marks, so its centre is a mean and needn't be a level. Weight in a distant band can pull a mark far out, and the centre too.", "The shares of the highest filled and the lowest empty state are means over any states that are degenerate with them. Those within 0.3 eV can differ, since a flatter band nearby can outweigh that state.", "The rest of the states lies in shells that aren't named, such as most elements' outer s, or in no orbital, as between the atoms.", "The remaining notes are on the crystal's structure and ground state.", "In a crystal of molecules, the gap in r²SCAN+rVV10 was typically 35 to 45% narrower than by G₀W₀ in our tests."], "caution": "Some of these results are doubtful; see the notes after them.", "structure": {"cell": {"a": 7.828, "b": 8.194, "c": 11.063, "alpha": 98.81, "beta": 111.81, "gamma": 96.19}, "sites": [["C", "2i", 0.0069, 0.0558, 0.3199], ["C", "2i", 0.0132, 0.8235, 0.758], ["C", "2i", 0.1489, 0.0324, 0.6715], ["C", "2i", 0.1626, 0.8608, 0.075], ["C", "2i", 0.1675, 0.6279, 0.4495], ["C", "2i", 0.1914, 0.7916, 0.8247], ["C", "2i", 0.2051, 0.6964, 0.027], ["C", "2i", 0.2324, 0.5728, 0.099], ["C", "2i", 0.2599, 0.5184, 0.8589], ["C", "2i", 0.2712, 0.4119, 0.0548], ["C", "2i", 0.2847, 0.3934, 0.9279], ["C", "2i", 0.3258, 0.9984, 0.7393], ["C", "2i", 0.3483, 0.8765, 0.8158], ["C", "2i", 0.3787, 0.6431, 0.3302], ["C", "2i", 0.4889, 0.2911, 0.4304], ["H", "2i", 0.0134, 0.8626, 0.0254], ["H", "2i", 0.0573, 0.6294, 0.3546], ["H", "2i", 0.1057, 0.2432, 0.2303], ["H", "2i", 0.1451, 0.0303, 0.374], ["H", "2i", 0.1344, 0.1286, 0.613], ["H", "2i", 0.147, 0.5045, 0.474], ["H", "2i", 0.1596, 0.723, 0.527], ["H", "2i", 0.1966, 0.8798, 0.1813], ["H", "2i", 0.2394, 0.9656, 0.0551], ["H", "2i", 0.2765, 0.509, 0.7654], ["H", "2i", 0.3203, 0.2793, 0.8879], ["H", "2i", 0.3663, 0.3224, 0.4461], ["H", "2i", 0.4459, 0.0698, 0.7332], ["H", "2i", 0.4846, 0.8444, 0.8662], ["H", "2i", 0.4633, 0.1567, 0.3879], ["H", "2i", 0.487, 0.6408, 0.6406], ["O", "2i", 0.2133, 0.6005, 0.2196], ["O", "2i", 0.2921, 0.3007, 0.1226], ["O", "2i", 0.4688, 0.3371, 0.677], ["N", "2i", 0.2166, 0.6659, 0.9048], ["N", "2i", 0.3497, 0.664, 0.4435]], "relaxed_in": "r²SCAN+rVV10", "starting_structure": "a measured one from the Crystallography Open Database"}, "values": {"filled_shells": {"C 2p": {"electrons_per_atom": 2.7, "centre_eV": -5.31, "lower_mark_eV": -9.6, "upper_mark_eV": -1.5}, "H 1s": {"electrons_per_atom": 0.7, "centre_eV": -5.71, "lower_mark_eV": -9.5, "upper_mark_eV": -3.3}, "O 2p": {"electrons_per_atom": 4.6, "centre_eV": -3.71, "lower_mark_eV": -8.1, "upper_mark_eV": -0.5}, "N 2p": {"electrons_per_atom": 3.1, "centre_eV": -5.61, "lower_mark_eV": -10.5, "upper_mark_eV": -0.8}}, "shares_within_0.3_eV_of_the_valence_band_top_percent": {"C 2p": 47, "O 2p": 34, "N 2p": 16, "H 1s": 1, "the rest": 2}, "shares_within_0.3_eV_of_the_conduction_band_bottom_percent": {"C 2p": 77, "O 2p": 7, "N 2p": 7, "H 1s": 3, "the rest": 6}, "shares_of_the_highest_filled_state_percent": {"C 2p": 47, "O 2p": 34, "N 2p": 16, "H 1s": 1, "the rest": 2}, "shares_of_the_lowest_empty_state_percent": {"C 2p": 67, "O 2p": 12, "N 2p": 11, "H 1s": 4, "the rest": 6}}, "ground_state": {"method": "r²SCAN+rVV10", "program": "our DFT code", "energy_above_hull_meV_per_atom": 193, "magnetic_order": "none"}, "notes_on_the_results": {"notes": ["What a shell has below the lowest energy that is counted, as in the 2s bands of N, O and F, is left out, so its count can be short. That limit may run through a band here, so the marks and centres of N 2p may depend on it.", "The remaining notes are on the crystal's structure and ground state.", "Its volume ends 5% smaller than in the measured structure from which it began. The calculation leaves out thermal and zero-point expansion."]}, "run_times": {"this_property": ["Our DFT code, r²SCAN+rVV10 single point with density of states (72 atoms, 48 k-points, 336-point k-mesh for the density of states): 1.9 min on 16 vCPUs (AMD EPYC)."]}}